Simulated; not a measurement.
{"formula": "TiVInC", "space_group": "P-6m2", "property": "plasma frequency and Fermi velocity", "method": {"name": "r²SCAN", "program": "The DFT code and BoltzTraP2 26.3.1", "known_error": "In our tests on 28 metals, its plasma frequencies missed the measured ones by 13% in the median and were mostly too high, most of all in the magnets Fe and FeSn, at 1.7 and 2.6 times the measured."}, "notes": ["BoltzTraP2 interpolated the bands from 218 irreducible k-points. The sums over the Fermi surface are at 300 K, without spin–orbit coupling. The plasma frequency is Drude's, unscreened. All electrons are taken to have one mean free path λ, which isn't calculated. Correlations that make electrons heavier are left out.", "These are the figures of the magnetic order that is given, and can change much with that order.", "The remaining notes are on the crystal's structure and ground state.", "r²SCAN can give a metal moments that are too large, or that the real one lacks, and can choose the wrong order."], "structure": {"cell": {"a": 3.077, "c": 13.802}, "sites": [["Ti", "2g", 0, 0, 0.3239], ["V", "2h", "1/3", "2/3", 0.1681], ["In", "1a", 0, 0, 0], ["In", "1d", "1/3", "2/3", 0.5], ["C", "2i", "2/3", "1/3", 0.2427]], "relaxed_in": "r²SCAN", "starting_structure": "a calculated one from the Open Quantum Materials Database"}, "values": {"plasma_frequency_eV": 2.6, "rms_fermi_velocity_1e5_m_per_s": 3.1, "resistivity_times_mean_free_path_1e-16_ohm_m2": 26.4, "lowest_plasma_frequency_eV": 1.86, "highest_plasma_frequency_eV": 2.9, "resistivity_times_mean_free_path_along_best_axis_1e-16_ohm_m2": 20.8, "resistivity_times_mean_free_path_along_worst_axis_1e-16_ohm_m2": 57.0}, "ground_state": {"method": "r²SCAN", "program": "dft", "energy_above_hull_meV_per_atom": 7, "magnetic_order": "antiferromagnetic"}, "notes_on_the_results": {"notes": ["The plasma frequency is 2.90 eV in the ab plane and 1.86 along c, with a root mean square of 2.60. On their own k-mesh, these sums have 0.38 states per eV and atom at the Fermi level.", "The resistivity times λ is 20.8 × 10⁻¹⁶ Ω m² in the ab plane and 57.0 along c, with a harmonic mean of 26.4."]}, "run_times": {"this_property": ["r²SCAN single point with band energies, 3 runs (8 atoms, 1,024 k-points, spin-polarised): from 18 s (bands at 100 k-points) to 26 s (bands at 320 k-points) on 16 vCPUs (AMD EPYC), summing to 66 s.", "BoltzTraP2, band interpolation and Boltzmann transport, 2 runs (8 atoms, 12 bands): 6 s (218 irreducible k-points) and 7 s (100 irreducible k-points) on 4 vCPUs (Intel Xeon).", "Together these used 18 vCPU-minutes."]}}